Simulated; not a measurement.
{"formula": "FePd2Pt", "space_group": "P2_1/m", "property": "band gap", "method": {"name": "HSE06, without phonons or spin–orbit coupling", "program": "dft", "known_error": "In our tests HSE06 closed several narrow gaps, of up to 0.3 eV, and an optical one of 0.75 eV. A zero can also be false where the real crystal has a lower symmetry."}, "notes": ["The remaining notes are on the crystal's structure and ground state.", "r²SCAN puts the magnetic metals Cr, Fe and Co too low in energy beside many of their compounds, so one that has been made can seem unstable, most of all where that element is among its competing phases.", "r²SCAN can give a metal moments that are too large, or that the real one lacks, and can choose the wrong order."], "values": {"band_gap_eV": 0.0}, "structure": {"cell": {"a": 5.454, "b": 3.871, "c": 5.51, "beta": 93.41}, "sites": [["Fe", "2e", 0.1454, 0.25, 0.3581], ["Pd", "2e", 0.1127, 0.25, 0.8602], ["Pd", "2e", 0.6229, 0.25, 0.8768], ["Pt", "2e", 0.6521, 0.25, 0.3903]], "relaxed_in": "r²SCAN", "starting_structure": "a calculated one from the Alexandria database"}, "ground_state": {"method": "r²SCAN", "program": "dft", "energy_above_hull_meV_per_atom": 6, "band_gap_eV": 0.0, "band_gap_with_spin_orbit_eV": 0.0, "magnetic_order": "ferromagnetic"}, "notes_on_the_results": {"notes": ["Neither spin has a gap at the Fermi level in HSE06."]}, "run_times": {"this_property": ["HSE06 single point with band energies (8 atoms, 128 k-points, bands at 9 k-points, spin-polarised): 65 s on 16 vCPUs (Intel Xeon).", "HSE06 single point (8 atoms, 128 k-points, spin-polarised): 48 s on 16 vCPUs (AMD EPYC).", "Together these used 30 vCPU-minutes."]}}